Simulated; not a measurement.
{"formula": "Ba2LaMnSe5", "space_group": "Cmc2_1", "property": "band gap", "method": {"name": "HSE06, without phonons or spin–orbit coupling", "program": "dft", "known_error": "In our tests on 44 magnetic insulators of 3d metals, HSE06 missed the measured gap, mostly an edge of absorption, by 0.7 eV on average, and was usually too wide."}, "notes": ["Whether the gap is direct is judged in the zone of the magnetic cell, which is twice as large as the crystal's primitive cell and folds its bands.", "HSE06 can hold up moments and open a false gap in a compound that is really a metal, as many with one d electron or a mixed valence are.", "The remaining notes are on the crystal's structure and ground state.", "r²SCAN+rVV10 can choose the wrong magnetic order, or give one to a crystal that really has none."], "caution": "The crystal's structure or ground state is in some doubt; see the notes after the results.", "values": {"band_gap_eV": 0.72, "gap_type": "indirect", "least_direct_gap_eV": 0.77}, "structure": {"cell": {"a": 4.439, "b": 18.279, "c": 13.361}, "sites": [["Ba", "4a", 0, 0.1188, 0], ["Ba", "4a", 0, 0.1277, 0.3445], ["La", "4a", 0, 0.1899, 0.6576], ["Mn", "4a", 0, 0.4554, 0.2596], ["Se", "4a", 0, 0.0211, 0.6787], ["Se", "4a", 0, 0.3076, 0.0099], ["Se", "4a", 0, 0.3252, 0.3172], ["Se", "4a", 0, 0.3462, 0.6725], ["Se", "4a", 0, 0.4942, 0.9238]], "relaxed_in": "r²SCAN+rVV10", "starting_structure": "a calculated one from the Alexandria database"}, "ground_state": {"method": "r²SCAN+rVV10", "program": "dft", "energy_above_hull_meV_per_atom": 76, "band_gap_eV": 0.27, "magnetic_order": "antiferromagnetic"}, "notes_on_the_results": {"notes": ["The remaining notes are on the crystal's structure and ground state.", "Against the structure on which the magnetic orders were first compared, the lowest one's relaxation strains the crystal by up to 1.6% and shifts atoms by up to 0.12 Å.", "Calculated moments can open a gap as narrow as this crystal's in one that is really a metal, as r²SCAN's do in TaSe₂, though a real gap may also be wider."]}, "run_times": {"this_property": ["HSE06 single point with band energies, 3 runs (36 atoms, 4 k-points, bands at 5 k-points, spin-polarised): 1.8 to 2.4 min each on 32 vCPUs (AMD EPYC), summing to 6.0 min.", "PBEsol+U single point, 2 runs (36 atoms, 4 k-points, spin-polarised): 20 to 22 s each on 4 vCPUs (AMD EPYC).", "PBEsol+U search for the lowest filling of the orbitals (36 atoms, 4 k-points, spin-polarised, light settings): 1.9 min on 4 vCPUs (AMD EPYC).", "Together these used 3.4 vCPU-hours."]}}